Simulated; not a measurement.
{"formula": "NiCoF4", "space_group": "Cmmm", "property": "lattice thermal conductivity", "of": {"temperature_K": 300}, "method": {"name": "the phonons' Boltzmann equation with three-phonon, four-phonon and isotope scattering but none by spins, and wave-like tunnelling between branches, on forces from r²SCAN+U", "program": "The DFT code, phono3py 4.13 and FourPhonon 1.3, with our own scripts for the force constants", "known_error": "In our test of r²SCAN near 300 K on 44 crystals that are bonded in three dimensions, it lay typically 13% above single crystals' measured values and 50% above polycrystals', and one in ten was off by a factor of 2. None of those was a metal or a magnet, or held hydrogen."}, "notes": ["The conductivity is a mean over directions, for the perfect lattice as it is at 0 K, whether or not that survives to this temperature.", "The force constants were fitted to the forces in 156 randomly displaced supercells, with Born charges found by perturbation theory with PBEsol+U, on the crystal as relaxed in that, with a U of 3.32 eV on Co and 6.2 eV on Ni.", "The forces are those of the ferrimagnetic state that was calculated, at 0 K. Heat that the spins carry is left out, and so is their scattering of phonons. That scattering would lower the lattice's part, above all where the spins are disordered. In our test at 300 K, MnF₂, MnO and MnTe, and NiO and Fe₂O₃ with a U, came out at 0.7 to 1.4 times their measured conductivities, but Cr₂O₃ at 3.4 times.", "The strongest bonds set the cubic forces' share, which says little of a loosely held atom.", "The carriers' medians are weighted by the heat that each mode carries, and that of the free path needn't be the product of the other two. These medians follow whichever modes still carry the heat, so more scattering can raise them.", "Branches are counted from the lowest at each wavevector.", "The phonons' mesh has 2,142 wavevectors, and a listed mode's share of the heat is that of all its equivalent wavevectors together. The modes nearest Γ also stand for the longer waves that the mesh misses, so their shares, and those of the lowest frequencies, depend on the mesh.", "Tunnelling between branches is in the conductivity, and is left out of the shares of the heat and of the medians.", "The crystal is taken as perfectly ordered, and any mixing of its elements on one kind of site, as in a solid solution, would usually lower the conductivity, and greatly if their masses differ widely.", "An element's sites are numbered in the order in which the structure lists them.", "The heat capacity and the diffusivity too are the vibrations' alone.", "Wavevectors q are in the reciprocal axes of the conventional cell.", "The remaining notes are on the crystal's structure and ground state.", "In our tests on five chlorides and bromides, the gap in r²SCAN with a U was up to 1.5 eV too narrow. We have tested no fluoride, whose gap may be several eV too narrow.", "r²SCAN+U can choose the wrong magnetic order, or give one to a crystal that really has none."], "caution": "Some of these results are doubtful; see the notes after them.", "values": {"conductivity_W_per_m_K": 13, "conductivity_by_axis_W_per_m_K": {"a": 11, "b": 9.5, "c": 18}, "isotopically_pure_conductivity_W_per_m_K": 13, "conductivity_in_100_nm_grains_W_per_m_K": 9.6, "conductivity_by_axis_within_one_100_nm_grain_W_per_m_K": {"a": 7.7, "b": 7.2, "c": 14}, "frequency_below_which_heat_is_carried_in_100_nm_grains_cm-1": {"50%": 116, "90%": 238}, "percent_of_heat_by_the_lowest_three_branches_in_100_nm_grains": 54, "lattice_thermal_diffusivity_mm2_per_s": 4.2, "isochoric_heat_capacity_MJ_per_m3_K": 3.07, "heat_carriers": {"median_free_path_nm": 19, "median_speed_km_per_s": 3.0, "median_lifetime_ps": 5.5, "percent_of_heat_capacity_that_carries_half_the_heat": 3.4}, "frequency_below_which_heat_is_carried_cm-1": {"50%": 99, "90%": 217}, "percent_of_heat_by_frequency_cm-1": {"0 to 50": 22, "50 to 100": 29, "100 to 150": 23, "150 to 200": 12, "200 to 250": 7, "250 to 300": 4, "over 300": 3}, "percent_of_heat_by_branch": {"1": 28, "2": 24, "3": 10, "4": 14, "5": 5, "6": 3, "7 to 18": 16}, "modes_that_carry_the_most_heat": [{"branch": 3, "at": "q = (0, 0, 1/17)", "equivalent_wavevectors": 2, "frequency_cm-1": 42, "speed_km_per_s": 6.7, "lifetime_ps": 43, "percent_of_heat": 1.6}, {"branch": 1, "at": "q = (1/9, 1/7, 1/17)", "equivalent_wavevectors": 8, "frequency_cm-1": 30, "speed_km_per_s": 2.8, "lifetime_ps": 62, "percent_of_heat": 1.3}, {"branch": 2, "at": "q = (1/9, 0, 1/17)", "equivalent_wavevectors": 4, "frequency_cm-1": 29, "speed_km_per_s": 3.5, "lifetime_ps": 75, "percent_of_heat": 1.2}, {"branch": 2, "at": "q = (1/9, 1/7, 0)", "equivalent_wavevectors": 4, "frequency_cm-1": 39, "speed_km_per_s": 5.6, "lifetime_ps": 24, "percent_of_heat": 1.1}, {"branch": 2, "at": "q = (1/9, 0, 0)", "equivalent_wavevectors": 2, "frequency_cm-1": 17, "speed_km_per_s": 3.1, "lifetime_ps": 170, "percent_of_heat": 1.1}, {"branch": 2, "at": "q = (0, 0, 1/17)", "equivalent_wavevectors": 2, "frequency_cm-1": 19, "speed_km_per_s": 3.1, "lifetime_ps": 130, "percent_of_heat": 1.1}, {"branch": 2, "at": "q = (0, 1/7, 1/17)", "equivalent_wavevectors": 4, "frequency_cm-1": 35, "speed_km_per_s": 3.6, "lifetime_ps": 49, "percent_of_heat": 1.0}, {"branch": 1, "at": "q = (1/9, 1/7, 0)", "equivalent_wavevectors": 4, "frequency_cm-1": 27, "speed_km_per_s": 3.0, "lifetime_ps": 73, "percent_of_heat": 1.0}], "heat_capacity_weighted_anharmonic_linewidth_percent_of_frequency": 1.8, "cubic_forces_at_classical_thermal_displacements_percent_of_harmonic": 20, "four_phonon_percent_of_heat_carrying_phonons_scattering": 11, "tunnelling_percent_of_conductivity": 2}, "structure": {"cell": {"a": 6.607, "b": 6.631, "c": 3.127}, "sites": [["Ni", "2a", 0, 0, 0], ["Co", "2c", 0.5, 0, 0.5], ["F", "4g", 0.3013, 0, 0], ["F", "4j", 0, 0.1943, 0.5]], "relaxed_in": "r²SCAN+U (U = 2.4 eV on Ni and 2.3 eV on Co)", "starting_structure": "a calculated one from the Alexandria database"}, "ground_state": {"method": "r²SCAN+U", "program": "dft", "energy_above_hull_meV_per_atom": 1, "magnetic_order": "ferrimagnetic"}, "notes_on_the_results": {"notes": ["Those differ slightly, which adds to the error of any difference between the runs, and can by itself fail a check.", "The conductivity would be 14% higher without four-phonon scattering, and 1% lower in the relaxation-time approximation.", "Our own correction for the longest sound waves, which phono3py's mesh samples poorly, gives 7% of the conductivity.", "The grains' walls are taken to scatter every phonon. The conductivity in grains includes 0.30 W/(m K) of tunnelling, which was calculated again with the walls' scattering added to the modes' widths. The values by axis within one grain include tunnelling.", "By the fitted force constants, the lowest optical mode at Γ is 58 cm⁻¹, with 100% of its kinetic energy on F (54% on F1 and 46% on F2); and the lowest mode of the waves that double the cell, at the zone-boundary point q = (1, 0, 0), is 70 cm⁻¹, moving the atoms mostly along a, with 37% of its kinetic energy on Ni, 35% on Co and 28% on F (20% on F1). A mode can be low because its atoms are heavy, so these shares needn't show which atom is held most loosely.", "A separate calculation of its harmonic spectrum, by frozen waves, found no imaginary mode at its own wavevectors."]}, "run_times": {"this_property": ["Drawing of randomly displaced supercells: 2 s on 4 vCPUs (AMD EPYC).", "r²SCAN+U single point, 143 runs (spin-polarised): from 23 s (18 atoms, 12 k-points) to 2.3 min (30 atoms, 8 k-points) on 4 vCPUs (AMD EPYC), summing to 2.1 h.", "r²SCAN+U single point, 16 runs (30 atoms, spin-polarised): from 28 s (18 k-points) to 53 s (3×3×3 k-mesh) on 16 vCPUs (AMD EPYC), summing to 10 min.", "r²SCAN+U single point (24 atoms, 18 k-points, spin-polarised): 7.1 min on 4 vCPUs (AMD EPYC).", "PBEsol+U single point, 5 runs (6 atoms, spin-polarised): from 5 s (64 k-points, light settings) to 9 s (512 k-points) on 4 vCPUs (AMD EPYC), summing to 33 s.", "PBEsol+U search for the lowest filling of the orbitals, 2 runs (6 atoms, 45 k-points, spin-polarised, light settings): 3 to 8 s each on 4 vCPUs (AMD EPYC).", "PBEsol+U relaxation (6 atoms, 128 k-points, spin-polarised, 5 steps): 11 s on 4 vCPUs (AMD EPYC).", "PBEsol+U single point with band energies, 2 runs (6 atoms, 512 k-points, spin-polarised): 8 s (bands at 21 k-points) and 15 s (bands at 154 k-points) on 4 vCPUs (AMD EPYC).", "PBEsol+U DFPT permittivity and Born charges with their ground state (6 atoms, 128 k-points, further k-points of its own for the field's response, spin-polarised): 39 s on 4 vCPUs (AMD EPYC).", "phono3py and FourPhonon, phonon Boltzmann transport with three-phonon scattering and randomly sampled four-phonon processes, after a fit of force constants to given forces (6 atoms, 2,142 three-phonon q-points): 4.9 min on 16 vCPUs (AMD EPYC).", "Together these used 13 vCPU-hours."]}}